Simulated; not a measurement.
{"formula": "CaMnO2Cl", "space_group": "C2/m", "property": "Bader charges", "method": {"name": "r²SCAN+U (U = 1.7 eV on Mn), with Bader's analysis of the density", "program": "our DFT code", "known_error": "In our tests on over 100 crystals, our DFT code's and VASP's mean charges of an element differed by 0.01 e in the median, and by about 0.3 e at most, in perchlorates, where our DFT code's match a calculation with all the electrons."}, "notes": ["A Bader charge is not an oxidation state: in a salt it's usually smaller, and in an alloy it also counts how the atoms share the space.", "Our own script averages the atoms' charges, and gives any maximum of the density on a bond between two like atoms of a non-metal or metalloid to those atoms.", "The remaining notes are on the crystal's structure and ground state.", "In our tests on oxides, the gap in r²SCAN with a U missed measured ones by 0.5 eV on average, and was about as often too wide as too narrow.", "r²SCAN+U can choose the wrong magnetic order, or give one to a crystal that really has none."], "structure": {"cell": {"a": 9.826, "b": 3.803, "c": 8.922, "beta": 103.35}, "sites": [["Ca", "4i", 0.1034, 0, 0.2939], ["Mn", "4i", 0.3525, 0, 0.9755], ["O", "4i", 0.1947, 0, 0.0682], ["O", "4i", 0.4746, 0, 0.8424], ["Cl", "4i", 0.1641, 0, 0.6212]], "relaxed_in": "r²SCAN+U (U = 1.7 eV on Mn)", "starting_structure": "a calculated one, made by putting other elements into a structure from the Materials Project or the Crystallography Open Database and relaxing it with the learned potential PET-OMat"}, "values": {"mean_charges_e": {"Ca": 1.61, "Mn": 1.78, "O": -1.28, "Cl": -0.83}, "mean_basin_volumes_Å3": {"Ca": 12.8, "Mn": 8.7, "O": 14.2, "Cl": 31.0}}, "ground_state": {"method": "r²SCAN+U", "program": "our DFT code", "energy_above_hull_meV_per_atom": 13, "magnetic_order": "antiferromagnetic"}, "run_times": {"this_property": ["Our DFT code, r²SCAN+U single point with Bader charges (10 atoms, 240 k-points, spin-polarised): 16 s on 16 vCPUs (AMD EPYC)."]}}